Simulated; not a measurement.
{"formula": "Bi2(SeO3)2(SeO4)", "space_group": "C2/c", "property": "refractive index and optical absorption", "method": {"name": "r²SCAN with spin–orbit coupling, by independent particles, with the shift that would give HSE06's gap without the coupling, and without excitons, local fields or phonons", "program": "dft", "known_error": "In our tests it missed 15 measured gaps of compounds of Tl, Pb or Bi by 0.4 eV on average, mostly too low, and eight refractive indices were 4% too high."}, "notes": ["Each transition is smeared by 0.1 eV, which limits how well an onset is placed.", "Local fields, which are strong in a molecule or a molecular ion, would lower the index most along its bonds, and can halve the birefringence.", "The remaining notes are on the crystal's structure and ground state.", "With spin–orbit coupling a gap in r²SCAN is usually too narrow, so it needn't be nearer the real one than the gap without."], "caution": "The crystal's structure or ground state is in some doubt; see the notes after the results.", "structure": {"cell": {"a": 15.994, "b": 7.568, "c": 8.089, "beta": 112.99}, "sites": [["Bi", "8f", 0.18, 0.1536, 0.1505], ["Se", "4e", 0, 0.8911, 0.25], ["Se", "8f", 0.1261, 0.4271, 0.4675], ["O", "8f", 0.0196, 0.2282, 0.9318], ["O", "8f", 0.0927, 0.0121, 0.305], ["O", "8f", 0.1294, 0.3747, 0.2654], ["O", "8f", 0.1914, 0.2711, 0.6112], ["O", "8f", 0.2053, 0.3995, 0.0185]], "relaxed_in": "r²SCAN", "starting_structure": "a measured one from the Crystallography Open Database"}, "values": {"refractive_index_at_long_wavelengths": 2.03, "electronic_permittivity": 4.11, "refractive_index_at_589_nm": 2.08, "refractive_index_at_589_nm_by_polarisation": {"along a": 2.02, "along b": 2.07, "perpendicular to the ab plane": 2.16}, "birefringence_at_long_wavelengths": 0.125, "birefringence_at_589_nm": 0.135, "abbe_number": 26, "onset_of_direct_absorption_at_1_per_μm_eV": 4.66, "onset_above_band_gap_eV": 0.12, "onset_of_direct_absorption_at_10_per_μm_eV": 4.77, "direct_absorption_at_589_nm_per_μm": 0, "efficiency_of_an_ideal_solar_cell_0.5_μm_thick_by_direct_absorption_percent": 0.0}, "ground_state": {"method": "r²SCAN", "program": "dft", "energy_above_hull_meV_per_atom": 0, "magnetic_order": "none"}, "notes_on_the_results": {"notes": ["Every transition is moved up by 0.97 eV, which without the coupling would make the least direct gap 5.11 eV, as in HSE06. The coupling narrows r²SCAN's least direct gap by 0.45 eV, to 3.69 eV, which the shift makes 4.66 eV. It narrows r²SCAN's band gap by 0.45 eV, and the same change turns the 4.99 eV in HSE06 into 4.54 eV.", "Up to 12 eV, the mean ε₂, smoothed, has a peak of 5.0 at 7.0 eV.", "Without the coupling, by the same functional and shift, absorption would reach 1 per μm at 5.11 eV, which is 0.12 eV above its band gap of 4.99 eV; the index at 589 nm would be 2.04; the Abbe number would be 30.3; a film's efficiency would be 0.0%.", "The remaining notes are on the crystal's structure and ground state.", "The ground state's band edges weren't searched for again with spin–orbit coupling, so its gap with that may be too wide.", "Without spin–orbit coupling, a wide gap in r²SCAN of an oxide of Bi is typically within about 10% of the measured edge of absorption."]}, "run_times": {"this_property": ["r²SCAN single point (30 atoms, 3×3×3 k-mesh): 13 s on 4 vCPUs (AMD EPYC 9R45).", "HSE06 single point with band energies (30 atoms, 16 k-points, bands at 3 k-points): 30 s on 16 vCPUs (AMD EPYC).", "r²SCAN+SOC single point with band energies (30 atoms, 3×3×3 k-mesh, with a search for the band edges over many further k-points): 29 s on 16 vCPUs (AMD EPYC).", "r²SCAN+SOC single point with independent-particle optics (30 atoms, 48 k-points, 384-point k-mesh for the optics, 188 empty bands): 39 min on 32 vCPUs (AMD EPYC).", "r²SCAN single point with independent-particle optics, 2 runs (30 atoms, 48 k-points, 94 empty bands): 2.9 min (384-point k-mesh for the optics) and 4.2 min on 16 vCPUs (AMD EPYC).", "Together these used 23 vCPU-hours."]}}